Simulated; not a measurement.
{"formula": "Co3B7O13Cl", "space_group": "R3c", "property": "infrared spectrum", "method": {"name": "r²SCAN+U (U = 2.3 eV on Co), from the harmonic vibrations at Γ and the Born charges, with those charges from Berry phases, and with the electronic permittivity in HSE06", "program": "dft", "known_error": "In our tests of r²SCAN on 200 measured infrared and Raman lines of 41 crystals, half of the frequencies were within 1.6% and nine in ten within 7%, soft ones worst, but no intensity was compared with a measurement; none of those tests was on a magnet."}, "notes": ["In our tests HSE06's electronic permittivity was 5% below the measured one in MnO, and 7 to 25% below PBEsol+U's in four oxides.", "By symmetry, the optical modes are 23A1 + 47E, seen in both Raman and infrared spectra; and 24A2, seen in neither.", "Only a few kinds of bond are examined in naming a mode's motion, so it may also stretch others.", "The magnetic order has less symmetry than the atoms, and the modes are averaged over its domains, so any splitting that it causes is left out.", "The lines are at their harmonic, transverse frequencies. Stability away from Γ wasn't calculated. Intensities are areas, averaged over directions and for a mole of the formula as it's written. A relative one has the largest as 100, and is null where symmetry forbids the line. Brackets give the direction of the field that is absorbed. Only the main shares of the kinetic energy are given.", "The remaining notes are on the crystal's structure and ground state.", "In our tests on oxides, the gap in r²SCAN with a U missed measured ones by 0.5 eV on average, and was about as often too wide as too narrow.", "r²SCAN+U can choose the wrong magnetic order, or give one to a crystal that really has none."], "values": {"infrared_active_lines": 70, "strongest_line_cm-1": 996, "its_intensity_km_per_mol": 2922, "total_intensity_km_per_mol": 21336, "highest_polar_longitudinal_frequency_cm-1": 1413, "lines": [{"frequency_cm-1": 98, "symmetry": "E (⊥ c)", "relative_intensity": 0, "raman_active": true, "kinetic_energy": "Co 74%, Cl 19%"}, {"frequency_cm-1": 117, "symmetry": "A2", "relative_intensity": null, "raman_active": false, "kinetic_energy": "Cl 64%, Co 32%"}, {"frequency_cm-1": 126, "symmetry": "E (⊥ c)", "relative_intensity": 0, "raman_active": true, "kinetic_energy": "Co 89%"}, {"frequency_cm-1": 136, "symmetry": "A1 (∥ c)", "relative_intensity": 0, "raman_active": true, "kinetic_energy": "Co 51%, Cl 37%"}, {"frequency_cm-1": 150, "symmetry": "E (⊥ c)", "relative_intensity": 2, "raman_active": true, "kinetic_energy": "Co 79%, O 16%"}, {"frequency_cm-1": 152, "symmetry": "A2", "relative_intensity": null, "raman_active": false, "kinetic_energy": "Co 89%"}, {"frequency_cm-1": 159, "symmetry": "A1 (∥ c)", "relative_intensity": 0, "raman_active": true, "kinetic_energy": "Co 72%"}, {"frequency_cm-1": 167, "symmetry": "E (⊥ c)", "relative_intensity": 13, "raman_active": true, "kinetic_energy": "Cl 56%, Co 36%"}, {"frequency_cm-1": 172, "symmetry": "A1 (∥ c)", "relative_intensity": 3, "raman_active": true, "kinetic_energy": "Co 58%, Cl 40%"}, {"frequency_cm-1": 173, "symmetry": "E (⊥ c)", "relative_intensity": 0, "raman_active": true, "kinetic_energy": "O 44%, Co 33%"}, {"frequency_cm-1": 176, "symmetry": "E (⊥ c)", "relative_intensity": 0, "raman_active": true, "kinetic_energy": "Cl 72%, Co 20%"}, {"frequency_cm-1": 191, "symmetry": "E (⊥ c)", "relative_intensity": 0, "raman_active": true, "kinetic_energy": "Co 70%, Cl 18%"}, {"frequency_cm-1": 191, "symmetry": "A1 (∥ c)", "relative_intensity": 0, "raman_active": true, "kinetic_energy": "O 80%, B 17%"}, {"frequency_cm-1": 201, "symmetry": "A2", "relative_intensity": null, "raman_active": false, "kinetic_energy": "Co 51%, O 24%"}, {"frequency_cm-1": 204, "symmetry": "A2", "relative_intensity": null, "raman_active": false, "kinetic_energy": "Co 71%, Cl 24%"}, {"frequency_cm-1": 218, "symmetry": "E (⊥ c)", "relative_intensity": 8, "raman_active": true, "kinetic_energy": "O 51%, Co 37%"}, {"frequency_cm-1": 220, "symmetry": "E (⊥ c)", "relative_intensity": 4, "raman_active": true, "kinetic_energy": "Co 51%, O 37%"}, {"frequency_cm-1": 228, "symmetry": "A1 (∥ c)", "relative_intensity": 7, "raman_active": true, "kinetic_energy": "O 53%, Co 29%, B 17%"}, {"frequency_cm-1": 229, "symmetry": "E (⊥ c)", "relative_intensity": 7, "raman_active": true, "kinetic_energy": "O 55%, Co 31%"}, {"frequency_cm-1": 245, "symmetry": "A2", "relative_intensity": null, "raman_active": false, "kinetic_energy": "O 57%, Co 29%"}, {"frequency_cm-1": 253, "symmetry": "E (⊥ c)", "relative_intensity": 0, "raman_active": true, "kinetic_energy": "O 79%"}, {"frequency_cm-1": 257, "symmetry": "A1 (∥ c)", "relative_intensity": 4, "raman_active": true, "kinetic_energy": "Co 44%, O 43%"}, {"frequency_cm-1": 297, "symmetry": "A2", "relative_intensity": null, "raman_active": false, "kinetic_energy": "O 86%"}, {"frequency_cm-1": 309, "symmetry": "E (⊥ c)", "relative_intensity": 0, "raman_active": true, "kinetic_energy": "O 81%"}, {"frequency_cm-1": 324, "symmetry": "A2", "relative_intensity": null, "raman_active": false, "kinetic_energy": "O 76%"}, {"frequency_cm-1": 349, "symmetry": "E (⊥ c)", "relative_intensity": 0, "raman_active": true, "kinetic_energy": "O 89%"}, {"frequency_cm-1": 356, "symmetry": "A1 (∥ c)", "relative_intensity": 0, "raman_active": true, "kinetic_energy": "O 87%"}, {"frequency_cm-1": 361, "symmetry": "E (⊥ c)", "relative_intensity": 0, "raman_active": true, "kinetic_energy": "O 88%"}, {"frequency_cm-1": 376, "symmetry": "E (⊥ c)", "relative_intensity": 0, "raman_active": true, "kinetic_energy": "O 79%, B 19%"}, {"frequency_cm-1": 376, "symmetry": "A2", "relative_intensity": null, "raman_active": false, "kinetic_energy": "O 86%"}, {"frequency_cm-1": 395, "symmetry": "A1 (∥ c)", "relative_intensity": 0, "raman_active": true, "kinetic_energy": "O 91%"}, {"frequency_cm-1": 405, "symmetry": "E (⊥ c)", "relative_intensity": 0, "raman_active": true, "kinetic_energy": "O 89%"}, {"frequency_cm-1": 439, "symmetry": "E (⊥ c)", "relative_intensity": 4, "raman_active": true, "kinetic_energy": "O 89%"}, {"frequency_cm-1": 442, "symmetry": "A2", "relative_intensity": null, "raman_active": false, "kinetic_energy": "O 82%, B 16%"}, {"frequency_cm-1": 454, "symmetry": "A1 (∥ c)", "relative_intensity": 3, "raman_active": true, "kinetic_energy": "O 87%"}, {"frequency_cm-1": 460, "symmetry": "E (⊥ c)", "relative_intensity": 0, "raman_active": true, "kinetic_energy": "O 82%, B 16%"}, {"frequency_cm-1": 469, "symmetry": "E (⊥ c)", "relative_intensity": 0, "raman_active": true, "kinetic_energy": "O 83%, B 16%"}, {"frequency_cm-1": 496, "symmetry": "A2", "relative_intensity": null, "raman_active": false, "kinetic_energy": "O 79%, B 19%"}, {"frequency_cm-1": 499, "symmetry": "E (⊥ c)", "relative_intensity": 0, "raman_active": true, "kinetic_energy": "O 82%, B 17%"}, {"frequency_cm-1": 526, "symmetry": "A2", "relative_intensity": null, "raman_active": false, "kinetic_energy": "O 70%, B 30%"}, {"frequency_cm-1": 526, "symmetry": "E (⊥ c)", "relative_intensity": 0, "raman_active": true, "kinetic_energy": "O 80%, B 18%"}, {"frequency_cm-1": 531, "symmetry": "A1 (∥ c)", "relative_intensity": 3, "raman_active": true, "kinetic_energy": "O 74%, B 25%"}, {"frequency_cm-1": 545, "symmetry": "A2", "relative_intensity": null, "raman_active": false, "kinetic_energy": "O 79%, B 18%"}, {"frequency_cm-1": 556, "symmetry": "A1 (∥ c)", "relative_intensity": 2, "raman_active": true, "kinetic_energy": "O 73%, B 27%"}, {"frequency_cm-1": 564, "symmetry": "E (⊥ c)", "relative_intensity": 2, "raman_active": true, "kinetic_energy": "O 70%, B 29%"}, {"frequency_cm-1": 581, "symmetry": "A2", "relative_intensity": null, "raman_active": false, "kinetic_energy": "O 59%, B 41%"}, {"frequency_cm-1": 585, "symmetry": "E (⊥ c)", "relative_intensity": 2, "raman_active": true, "kinetic_energy": "O 60%, B 39%"}, {"frequency_cm-1": 607, "symmetry": "E (⊥ c)", "relative_intensity": 0, "raman_active": true, "kinetic_energy": "O 79%, B 20%"}, {"frequency_cm-1": 615, "symmetry": "E (⊥ c)", "relative_intensity": 6, "raman_active": true, "kinetic_energy": "O 67%, B 33%"}, {"frequency_cm-1": 625, "symmetry": "A2", "relative_intensity": null, "raman_active": false, "kinetic_energy": "O 68%, B 32%"}, {"frequency_cm-1": 626, "symmetry": "A1 (∥ c)", "relative_intensity": 7, "raman_active": true, "kinetic_energy": "O 64%, B 36%"}, {"frequency_cm-1": 629, "symmetry": "E (⊥ c)", "relative_intensity": 2, "raman_active": true, "kinetic_energy": "O 53%, B 46%"}, {"frequency_cm-1": 648, "symmetry": "A1 (∥ c)", "relative_intensity": 0, "raman_active": true, "kinetic_energy": "O 72%, B 27%"}, {"frequency_cm-1": 665, "symmetry": "E (⊥ c)", "relative_intensity": 16, "raman_active": true, "kinetic_energy": "B 62%, O 38%", "motion": "stretches B–O"}, {"frequency_cm-1": 672, "symmetry": "A1 (∥ c)", "relative_intensity": 0, "raman_active": true, "kinetic_energy": "O 75%, B 25%"}, {"frequency_cm-1": 678, "symmetry": "A2", "relative_intensity": null, "raman_active": false, "kinetic_energy": "O 75%, B 24%"}, {"frequency_cm-1": 710, "symmetry": "E (⊥ c)", "relative_intensity": 20, "raman_active": true, "kinetic_energy": "O 84%, B 16%"}, {"frequency_cm-1": 727, "symmetry": "E (⊥ c)", "relative_intensity": 3, "raman_active": true, "kinetic_energy": "O 84%, B 16%"}, {"frequency_cm-1": 739, "symmetry": "A2", "relative_intensity": null, "raman_active": false, "kinetic_energy": "O 72%, B 28%"}, {"frequency_cm-1": 749, "symmetry": "E (⊥ c)", "relative_intensity": 0, "raman_active": true, "kinetic_energy": "O 74%, B 26%", "motion": "stretches B–O"}, {"frequency_cm-1": 766, "symmetry": "A2", "relative_intensity": null, "raman_active": false, "kinetic_energy": "O 75%, B 25%"}, {"frequency_cm-1": 793, "symmetry": "A1 (∥ c)", "relative_intensity": 3, "raman_active": true, "kinetic_energy": "O 84%, B 16%"}, {"frequency_cm-1": 797, "symmetry": "E (⊥ c)", "relative_intensity": 2, "raman_active": true, "kinetic_energy": "O 87%"}, {"frequency_cm-1": 801, "symmetry": "E (⊥ c)", "relative_intensity": 2, "raman_active": true, "kinetic_energy": "O 88%"}, {"frequency_cm-1": 851, "symmetry": "A1 (∥ c)", "relative_intensity": 13, "raman_active": true, "kinetic_energy": "O 59%, B 41%"}, {"frequency_cm-1": 858, "symmetry": "E (⊥ c)", "relative_intensity": 2, "raman_active": true, "kinetic_energy": "O 83%, B 17%"}, {"frequency_cm-1": 879, "symmetry": "E (⊥ c)", "relative_intensity": 51, "raman_active": true, "kinetic_energy": "O 74%, B 26%"}, {"frequency_cm-1": 910, "symmetry": "E (⊥ c)", "relative_intensity": 71, "raman_active": true, "kinetic_energy": "B 65%, O 35%", "motion": "stretches B–O"}, {"frequency_cm-1": 934, "symmetry": "E (⊥ c)", "relative_intensity": 64, "raman_active": true, "kinetic_energy": "B 56%, O 44%", "motion": "stretches B–O"}, {"frequency_cm-1": 942, "symmetry": "A1 (∥ c)", "relative_intensity": 0, "raman_active": true, "kinetic_energy": "O 58%, B 42%", "motion": "stretches B–O"}, {"frequency_cm-1": 944, "symmetry": "E (⊥ c)", "relative_intensity": 12, "raman_active": true, "kinetic_energy": "O 63%, B 37%", "motion": "stretches B–O"}, {"frequency_cm-1": 947, "symmetry": "A2", "relative_intensity": null, "raman_active": false, "kinetic_energy": "B 60%, O 40%", "motion": "stretches B–O"}, {"frequency_cm-1": 955, "symmetry": "A2", "relative_intensity": null, "raman_active": false, "kinetic_energy": "B 52%, O 48%", "motion": "stretches B–O"}, {"frequency_cm-1": 959, "symmetry": "A1 (∥ c)", "relative_intensity": 48, "raman_active": true, "kinetic_energy": "B 50%, O 50%", "motion": "stretches B–O"}, {"frequency_cm-1": 979, "symmetry": "E (⊥ c)", "relative_intensity": 23, "raman_active": true, "kinetic_energy": "O 61%, B 39%", "motion": "stretches B–O"}, {"frequency_cm-1": 993, "symmetry": "E (⊥ c)", "relative_intensity": 68, "raman_active": true, "kinetic_energy": "B 52%, O 48%", "motion": "stretches B–O"}, {"frequency_cm-1": 996, "symmetry": "A1 (∥ c)", "relative_intensity": 100, "raman_active": true, "kinetic_energy": "B 64%, O 36%", "motion": "stretches B–O"}, {"frequency_cm-1": 1013, "symmetry": "A1 (∥ c)", "relative_intensity": 10, "raman_active": true, "kinetic_energy": "B 57%, O 43%", "motion": "stretches B–O"}, {"frequency_cm-1": 1016, "symmetry": "A2", "relative_intensity": null, "raman_active": false, "kinetic_energy": "O 64%, B 35%", "motion": "stretches B–O"}, {"frequency_cm-1": 1054, "symmetry": "A1 (∥ c)", "relative_intensity": 0, "raman_active": true, "kinetic_energy": "B 82%, O 18%", "motion": "stretches B–O"}, {"frequency_cm-1": 1056, "symmetry": "A2", "relative_intensity": null, "raman_active": false, "kinetic_energy": "B 56%, O 43%", "motion": "stretches B–O"}, {"frequency_cm-1": 1057, "symmetry": "E (⊥ c)", "relative_intensity": 6, "raman_active": true, "kinetic_energy": "B 76%, O 24%", "motion": "stretches B–O"}, {"frequency_cm-1": 1066, "symmetry": "E (⊥ c)", "relative_intensity": 5, "raman_active": true, "kinetic_energy": "B 78%, O 22%", "motion": "stretches B–O"}, {"frequency_cm-1": 1074, "symmetry": "E (⊥ c)", "relative_intensity": 0, "raman_active": true, "kinetic_energy": "B 65%, O 35%", "motion": "stretches B–O"}, {"frequency_cm-1": 1080, "symmetry": "A1 (∥ c)", "relative_intensity": 3, "raman_active": true, "kinetic_energy": "O 55%, B 45%", "motion": "stretches B–O"}, {"frequency_cm-1": 1117, "symmetry": "A2", "relative_intensity": null, "raman_active": false, "kinetic_energy": "B 71%, O 29%", "motion": "stretches B–O"}, {"frequency_cm-1": 1119, "symmetry": "E (⊥ c)", "relative_intensity": 0, "raman_active": true, "kinetic_energy": "B 69%, O 31%", "motion": "stretches B–O"}, {"frequency_cm-1": 1131, "symmetry": "A1 (∥ c)", "relative_intensity": 15, "raman_active": true, "kinetic_energy": "B 68%, O 32%", "motion": "stretches B–O"}, {"frequency_cm-1": 1168, "symmetry": "E (⊥ c)", "relative_intensity": 16, "raman_active": true, "kinetic_energy": "B 82%, O 18%", "motion": "stretches B–O"}, {"frequency_cm-1": 1179, "symmetry": "A2", "relative_intensity": null, "raman_active": false, "kinetic_energy": "B 59%, O 41%", "motion": "stretches B–O"}, {"frequency_cm-1": 1185, "symmetry": "E (⊥ c)", "relative_intensity": 36, "raman_active": true, "kinetic_energy": "B 74%, O 26%", "motion": "stretches B–O"}, {"frequency_cm-1": 1190, "symmetry": "A2", "relative_intensity": null, "raman_active": false, "kinetic_energy": "B 71%, O 29%", "motion": "stretches B–O"}, {"frequency_cm-1": 1375, "symmetry": "E (⊥ c)", "relative_intensity": 57, "raman_active": true, "kinetic_energy": "B 73%, O 27%", "motion": "stretches B–O"}, {"frequency_cm-1": 1385, "symmetry": "E (⊥ c)", "relative_intensity": 0, "raman_active": true, "kinetic_energy": "B 73%, O 27%", "motion": "stretches B–O"}]}, "structure": {"cell": {"a": 8.546, "c": 21.026}, "sites": [["Co", "18b", 0.0384, 0.5177, 0], ["B", "6a", 0, 0, 0.1085], ["B", "18b", 0.0037, 0.5017, 0.2564], ["B", "18b", 0.1019, 0.2043, 0.4783], ["O", "6a", 0, 0, 0.4956], ["O", "18b", 0.0002, 0.1601, 0.6115], ["O", "18b", 0.0229, 0.2212, 0.9191], ["O", "18b", 0.0259, 0.4377, 0.6949], ["O", "18b", 0.0709, 0.3759, 0.1372], ["Cl", "6a", 0, 0, 0.2736]], "relaxed_in": "r²SCAN+U (U = 2.3 eV on Co)", "starting_structure": "a calculated one from the Materials Project"}, "ground_state": {"method": "r²SCAN+U", "program": "dft", "energy_above_hull_meV_per_atom": 0, "magnetic_order": "antiferromagnetic"}, "notes_on_the_results": {"notes": ["The Born charges, as means over directions and each element's atoms, are 2.37 for Co, 2.50 for B, −1.80 for O and −1.16 for Cl. A line's dipole needn't follow from the mean Born charges, since their principal values run from 1.66 to 2.84 for B and from −2.54 to −0.96 for O."]}, "run_times": {"this_property": ["r²SCAN+U finite-difference Γ-point phonons with their ground state (48 atoms, 3×3×3 k-mesh, spin-polarised): 2.9 h on 16 vCPUs (Intel Xeon).", "r²SCAN+U single point with Berry-phase polarisation, 145 runs (48 atoms, 3×3×3 k-mesh, spin-polarised): 31 s to 1.9 min each on 16 vCPUs, summing to 3.0 h.", "HSE06 single point (48 atoms, 9 k-points, spin-polarised): 14 min on 16 vCPUs (Intel Xeon).", "HSE06 DFPT permittivity and Born charges with their ground state (48 atoms, 9 k-points, further k-points of its own for the field's response, spin-polarised): 21 min on 32 vCPUs (Intel Xeon).", "Together these used 110 vCPU-hours."]}}